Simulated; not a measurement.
{"formula": "ZnAs2O4", "space_group": "P4_2/mbc", "property": "phonon spectrum", "method": {"name": "harmonic phonons by finite displacements in r²SCAN", "program": "The DFT code for the forces and phonopy 4.13 for the interpolation, with our own scripts for the force constants and sums", "known_error": "In our tests of r²SCAN on insulators without moments, the highest optical frequency at Γ, without any longitudinal shift, was typically 1.3% from the measured one (91 crystals) and the entropy at 298 K 1.2% (62), with nine in ten within about 6 and 4%, but one soft polar mode was 30% too low."}, "notes": ["The force constants are from frozen waves at 6 distinct wavevectors, on a superlattice that is at least 11 Å across.", "The LO–TO splitting is from Born charges and ε∞ found by perturbation theory with r²SCAN.", "The sums over the modes are given whether or not the crystal survives to each temperature, and leave out anharmonicity and thermal expansion.", "An instability between the calculated wavevectors could be missed, as could a weak one to a uniform strain.", "The Debye temperature is that of a Debye spectrum with the same mean frequency, and can lie far from the usual one, which rests on the sound waves.", "The dispersion's lines are in the reciprocal axes of the conventional cell, and run from Γ up to the wave that doubles the primitive cell. A point with * is interpolated, which is least sure for the lowest branches, and can make a real mode imaginary. At ζ = 0 the longitudinal modes have their shift for that direction.", "The remaining notes are on the crystal's structure and ground state.", "The gap in r²SCAN is typically 20 to 30% too narrow, by our tests."], "values": {"has_imaginary_modes": false, "highest_frequency_cm-1": 815, "optical_frequencies_at_gamma_cm-1": [49, 68, 68, 80, 80, 88, 88, 89, 94, 98, 112, 118, 118, 126, 131, 133, 133, 140, 157, 157, 160, 165, 165, 168, 174, 174, 180, 180, 192, 210, 220, 234, 234, 248, 262, 266, 266, 268, 268, 286, 303, 333, 333, 349, 370, 370, 377, 385, 391, 391, 394, 396, 397, 421, 433, 433, 445, 448, 450, 450, 468, 494, 515, 519, 519, 527, 527, 552, 552, 570, 570, 588, 638, 710, 710, 739, 750, 750, 769, 791, 815], "frequencies_at_zone_boundary_cm-1": {"M": [27, 27, 54, 54, 65, 65, 67, 67, 80, 80, 82, 82, 108, 108, 131, 131, 134, 134, 137, 137, 147, 147, 156, 156, 163, 163, 169, 169, 174, 174, 195, 195, 208, 208, 241, 241, 246, 246, 256, 256, 268, 268, 294, 294, 333, 333, 373, 373, 380, 380, 383, 383, 396, 396, 407, 407, 428, 428, 440, 440, 443, 443, 446, 446, 518, 518, 527, 527, 539, 539, 547, 547, 575, 575, 601, 601, 736, 736, 760, 760, 760, 760, 805, 805], "X": [47, 47, 50, 50, 71, 71, 73, 73, 83, 83, 83, 83, 102, 102, 104, 104, 136, 136, 146, 146, 148, 148, 152, 152, 157, 157, 172, 172, 177, 177, 204, 204, 209, 209, 243, 243, 256, 256, 259, 259, 266, 266, 297, 297, 333, 333, 365, 365, 380, 380, 381, 381, 397, 397, 413, 413, 415, 415, 441, 441, 446, 446, 458, 458, 509, 509, 519, 519, 544, 544, 549, 549, 570, 570, 614, 614, 722, 722, 749, 749, 778, 778, 805, 805], "Z": [60, 60, 78, 78, 82, 82, 89, 89, 91, 91, 98, 98, 107, 107, 122, 122, 130, 130, 144, 144, 157, 157, 163, 163, 166, 166, 182, 182, 202, 202, 211, 211, 215, 215, 227, 227, 232, 232, 240, 240, 244, 244, 253, 253, 373, 373, 373, 373, 389, 389, 399, 399, 414, 414, 416, 416, 432, 432, 461, 461, 485, 485, 500, 500, 502, 502, 502, 502, 540, 540, 572, 572, 586, 586, 663, 663, 708, 708, 747, 747, 753, 753, 795, 795], "R": [67, 67, 71, 71, 82, 82, 84, 84, 91, 91, 96, 96, 108, 108, 111, 111, 141, 141, 143, 143, 164, 164, 166, 166, 176, 176, 179, 179, 193, 193, 196, 196, 221, 221, 223, 223, 239, 239, 240, 240, 249, 249, 249, 249, 372, 372, 373, 373, 397, 397, 400, 400, 412, 412, 420, 420, 433, 433, 443, 443, 490, 490, 492, 492, 507, 507, 508, 508, 552, 552, 558, 558, 599, 599, 625, 625, 721, 721, 745, 745, 776, 776, 782, 782], "A": [72, 72, 72, 72, 82, 82, 82, 82, 87, 87, 87, 87, 119, 119, 119, 119, 136, 136, 136, 136, 162, 162, 162, 162, 176, 176, 176, 176, 204, 204, 204, 204, 221, 221, 221, 221, 238, 238, 238, 238, 246, 246, 246, 246, 382, 382, 382, 382, 388, 388, 388, 388, 425, 425, 425, 425, 426, 426, 426, 426, 501, 501, 501, 501, 503, 503, 503, 503, 559, 559, 559, 559, 599, 599, 599, 599, 742, 742, 742, 742, 776, 776, 776, 776]}, "dispersion_cm-1": {"(ζ, 0, 0)": {"ζ = 0": [0, 0, 0, 49, 68, 68, 80, 80, 88, 89, 94, 97, 98, 112, 118, 118, 126, 131, 133, 133, 140, 157, 157, 160, 165, 165, 168, 174, 180, 181, 185, 192, 210, 220, 234, 243, 248, 262, 267, 267, 268, 268, 286, 303, 333, 333, 349, 370, 377, 385, 390, 391, 394, 396, 397, 400, 421, 433, 433, 445, 448, 450, 450, 468, 494, 515, 519, 527, 527, 545, 552, 552, 570, 575, 588, 638, 710, 739, 746, 750, 769, 783, 791, 815], "ζ = 1/4*": [25, 28, 38, 52, 63, 70, 76, 81, 85, 86, 92, 97, 97, 102, 109, 112, 134, 135, 138, 139, 141, 156, 157, 158, 158, 161, 172, 173, 175, 180, 195, 195, 212, 216, 236, 247, 252, 257, 263, 263, 266, 268, 291, 301, 333, 333, 354, 370, 378, 383, 384, 385, 395, 398, 402, 405, 419, 428, 436, 444, 446, 447, 452, 467, 499, 514, 517, 525, 534, 546, 550, 551, 568, 573, 597, 631, 713, 731, 750, 751, 767, 787, 793, 812], "ζ = 1/2": [47, 47, 50, 50, 71, 71, 73, 73, 83, 83, 83, 83, 102, 102, 104, 104, 136, 136, 146, 146, 148, 148, 152, 152, 157, 157, 172, 172, 177, 177, 204, 204, 209, 209, 243, 243, 256, 256, 259, 259, 266, 266, 297, 297, 333, 333, 365, 365, 380, 380, 381, 381, 397, 397, 413, 413, 415, 415, 441, 441, 446, 446, 458, 458, 509, 509, 519, 519, 544, 544, 549, 549, 570, 570, 614, 614, 722, 722, 749, 749, 778, 778, 805, 805]}, "(ζ, ζ, 0)": {"ζ = 0": [0, 0, 0, 49, 68, 68, 80, 80, 88, 89, 94, 97, 98, 112, 118, 118, 126, 131, 133, 133, 140, 157, 157, 160, 165, 165, 168, 174, 180, 181, 185, 192, 210, 220, 234, 243, 248, 262, 267, 267, 268, 268, 286, 303, 333, 333, 349, 370, 377, 385, 390, 391, 394, 396, 397, 400, 421, 433, 433, 445, 448, 450, 450, 468, 494, 515, 519, 527, 527, 545, 552, 552, 570, 575, 588, 638, 710, 739, 746, 750, 769, 783, 791, 815], "ζ = 1/4*": [16, 34, 56, 56, 62, 67, 73, 78, 79, 82, 85, 90, 99, 108, 109, 122, 133, 134, 139, 140, 147, 153, 156, 156, 157, 163, 169, 173, 174, 179, 193, 197, 213, 213, 240, 243, 253, 254, 255, 262, 265, 268, 292, 299, 333, 333, 358, 374, 379, 379, 383, 391, 392, 400, 401, 407, 416, 431, 436, 444, 444, 447, 449, 463, 504, 516, 519, 527, 535, 545, 548, 550, 568, 575, 599, 620, 723, 738, 741, 757, 762, 783, 797, 810], "ζ = 1/2": [27, 27, 54, 54, 65, 65, 67, 67, 80, 80, 82, 82, 108, 108, 131, 131, 134, 134, 137, 137, 147, 147, 156, 156, 163, 163, 169, 169, 174, 174, 195, 195, 208, 208, 241, 241, 246, 246, 256, 256, 268, 268, 294, 294, 333, 333, 373, 373, 380, 380, 383, 383, 396, 396, 407, 407, 428, 428, 440, 440, 443, 443, 446, 446, 518, 518, 527, 527, 539, 539, 547, 547, 575, 575, 601, 601, 736, 736, 760, 760, 760, 760, 805, 805]}, "(0, 0, ζ)": {"ζ = 0": [0, 0, 0, 49, 68, 68, 80, 80, 88, 88, 89, 94, 98, 115, 118, 118, 126, 131, 133, 133, 140, 157, 157, 160, 165, 165, 168, 174, 174, 180, 186, 192, 210, 220, 234, 234, 248, 262, 267, 267, 268, 268, 286, 303, 333, 333, 349, 370, 370, 377, 391, 391, 394, 395, 396, 397, 421, 433, 433, 448, 450, 450, 468, 494, 515, 519, 519, 527, 527, 552, 552, 570, 570, 588, 638, 677, 710, 710, 739, 750, 750, 769, 791, 815], "ζ = 1/4*": [32, 32, 58, 77, 77, 77, 85, 85, 93, 93, 94, 99, 111, 111, 112, 120, 131, 132, 136, 136, 144, 156, 160, 160, 166, 166, 180, 184, 187, 187, 197, 201, 201, 220, 221, 221, 242, 244, 244, 254, 263, 263, 273, 288, 356, 358, 358, 379, 379, 387, 388, 393, 393, 400, 402, 417, 422, 443, 443, 472, 473, 486, 486, 491, 501, 511, 511, 518, 518, 530, 559, 574, 574, 597, 646, 674, 709, 709, 743, 748, 748, 764, 790, 808], "ζ = 1/2": [60, 60, 78, 78, 82, 82, 89, 89, 91, 91, 98, 98, 107, 107, 122, 122, 130, 130, 144, 144, 157, 157, 163, 163, 166, 166, 182, 182, 202, 202, 211, 211, 215, 215, 227, 227, 232, 232, 240, 240, 244, 244, 253, 253, 373, 373, 373, 373, 389, 389, 399, 399, 414, 414, 416, 416, 432, 432, 461, 461, 485, 485, 500, 500, 502, 502, 502, 502, 540, 540, 572, 572, 586, 586, 663, 663, 708, 708, 747, 747, 753, 753, 795, 795]}}, "density_of_states": {"bin_width_cm-1": 50, "percent_of_modes": [1, 13, 11, 12, 10, 6, 1, 10, 8, 5, 7, 4, 2, 0, 4, 4, 1]}, "mean_frequency_cm-1": 332, "mean_frequency_by_element_cm-1": {"Zn": 176, "As": 226, "O": 425}, "debye_temperature_of_the_mean_frequency_K": 638, "widest_gap_cm-1": 31, "branch_groups": [{"branches": 44, "range_cm-1": [0, 303], "kinetic_energy_percent": {"As": 42, "O": 33, "Zn": 25}}, {"branches": 32, "range_cm-1": [333, 677], "kinetic_energy_percent": {"O": 82, "As": 14}}, {"branches": 8, "range_cm-1": [708, 815], "kinetic_energy_percent": {"O": 88, "As": 11}}], "zero_point_energy_meV_per_atom": 61.8, "vibrational_free_energy_meV_per_atom": {"50 K": 61, "100 K": 59, "200 K": 48, "298 K": 28, "600 K": -68, "1000 K": -251}, "vibrational_entropy_J_per_K_mol_atoms": {"50 K": 2.1, "100 K": 6.7, "200 K": 15.4, "298 K": 22.5, "600 K": 37.7, "1000 K": 49.9}, "isochoric_heat_capacity_J_per_K_mol_atoms": {"50 K": 4.2, "100 K": 9.3, "200 K": 16.0, "298 K": 19.5, "600 K": 23.3, "1000 K": 24.3}, "isochoric_specific_heat_at_298_K_J_per_g_K": 0.49, "mean_on_site_force_constant_N_per_m": {"Zn": 161, "As": 355, "O": 209}, "rms_displacement_along_one_axis_at_298_K_Å": {"Zn": 0.104, "As": 0.095, "O": 0.111}, "rms_displacement_along_one_axis_at_0_K_Å": {"Zn": 0.045, "As": 0.041, "O": 0.061}, "rms_displacement_by_axis_at_298_K_Å": {"Zn": {"c": 0.074, "perpendicular to c": 0.116}, "As": {"c": 0.088, "perpendicular to c": 0.099}, "O": {"c": 0.085, "perpendicular to c": 0.122}}}, "measured": ["Measured on ZnAs2O4 (monoclinic leiteite, P21/c): highest zone-centre phonon 807 cm⁻¹ (single crystal, polarised Raman microscopy)."], "structure": {"cell": {"a": 8.404, "c": 5.656}, "sites": [["Zn", "4d", 0, 0.5, 0.25], ["As", "8h", 0.1698, 0.1911, 0], ["O", "8g", 0.1871, 0.6871, 0.25], ["O", "8h", 0.137, 0.3955, 0]], "relaxed_in": "r²SCAN", "starting_structure": "a calculated one from the Alexandria database"}, "ground_state": {"method": "r²SCAN", "program": "dft", "energy_above_hull_meV_per_atom": 20, "magnetic_order": "none"}, "notes_on_the_results": {"notes": ["The optical frequencies at Γ are without the shift of the longitudinal modes, which takes none above the highest.", "The zone's boundary is listed only where a wave doubles the cell. The softest mode there has 42% of its kinetic energy on As, 38% on Zn and 21% on O, and moves the atoms mostly perpendicular to c. Zn moves furthest.", "The remaining notes are on the crystal's structure and ground state.", "The crystal lies 20 meV per atom above another structure of this formula, a measured one (COD 9001071) in space group P2_1/c."]}, "run_times": {"this_property": ["r²SCAN single point (28 atoms, 64 k-points): 36 s on 4 vCPUs (Intel Xeon).", "r²SCAN single point, 57 runs: from 15 s (28 atoms, 64 k-points) to 1.8 min (56 atoms, 32 k-points) on 16 vCPUs, summing to 32 min.", "r²SCAN DFPT permittivity and Born charges with their ground state (28 atoms, 24 k-points, further k-points of its own for the field's response): 16 s on 16 vCPUs (AMD EPYC).", "phonopy, phonon spectrum and thermal properties from given force constants (28 atoms): 5 s on 4 vCPUs (AMD EPYC).", "phonopy, phonon density of states from given force constants (28 atoms): 2 s on 4 vCPUs (AMD EPYC).", "phonopy, phonon dispersion from given force constants (28 atoms): 2 s on 4 vCPUs (AMD EPYC).", "Together these used 8.7 vCPU-hours."]}}